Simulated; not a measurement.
{"formula": "TiGeMoO6", "space_group": "P-31c", "property": "magnetic ground state among collinear orders", "method": {"name": "r²SCAN+U (U = 1.4 eV on Ti and 2.7 eV on Mo)", "program": "dft", "known_error": "On oxides and halides with a U in our tests, it told rightly whether a magnet has a net moment or is an antiferromagnet in 158 of 184, missed measured ordered moments by 0.3 μB on average, and gave an order to 10 of 11 that really have none. Its competing phases and elements may have used any of our builds. Put on one zero, their energies agreed within 0.13 meV per atom in nine of ten, but about one magnetic run in fifty ended in another state."}, "notes": ["The moments are spins alone, and a site's is that within a sphere whose radius is about 0.4 of its atom's shortest bond. That holds only a third to three quarters of a 4d or 5d ion's spin.", "The gap in r²SCAN+U may be too narrow, but a U on Mo or W can also open a gap in a crystal that is really a metal."], "caution": "Some of these results are doubtful; see the notes after them.", "structure": {"cell": {"a": 4.93, "c": 8.86}, "sites": [["Ti", "2c", "1/3", "2/3", 0.25], ["Ge", "2d", "2/3", "1/3", 0.25], ["Mo", "2b", 0, 0, 0], ["O", "12i", 0.01, 0.3471, 0.6334]], "relaxed_in": "r²SCAN+U (U = 1.4 eV on Ti and 2.7 eV on Mo)", "starting_structure": "a calculated one from the Alexandria database"}, "values": {"magnetic_order": "antiferromagnetic", "kind_of_order_is_decided_in_this_method": true, "net_moment_μB_per_formula_unit": 0.0, "site_moments_μB": {"Mo": [1.19, -1.19]}, "list_of_orders": [{"order": "the ground state's order (spins opposed in all of the Mo–Mo pairs at 4.43 Å and 2/3 at 4.93 Å)", "energy_meV_per_magnetic_atom": -15.7}, {"order": "spins opposed in half of the Mo–Mo pairs at 4.43 Å and 2/3 at 4.93 Å", "energy_meV_per_magnetic_atom": -11.5}, {"order": "spins opposed in all of the Mo–Mo pairs at 4.43 Å and none at 4.93 Å", "energy_meV_per_magnetic_atom": -10.9}, {"order": "spins opposed in none of the Mo–Mo pairs at 4.43 Å and 2/3 at 4.93 Å", "energy_meV_per_magnetic_atom": -6.1}, {"order": "parallel spins", "energy_meV_per_magnetic_atom": 0}]}, "ground_state": {"method": "r²SCAN+U", "program": "dft", "energy_above_hull_meV_per_atom": 80}, "notes_on_the_results": {"notes": ["By their coarse meshes of k-points, the list's energies can be several meV off.", "Spins are opposed in all of the Mo–Mo pairs at 4.43 Å and in 2/3 at 4.93 Å. The spins form alternating (102) layers, 3.1 Å apart.", "This is the lowest state found from eight collinear starts. The list's distances and energies, per Mo, are from rougher runs with fewer k-points, on the structure relaxed from parallel spins. With the full k-points, and relaxed only where that promised a gain, this state lies 15.7 meV per Mo below parallel spins. Relaxing this order promised next to no gain, so its structure is the one to which the parallel start relaxed. The list leaves out further states, from −5.5 up.", "The electrons with a U may settle in several states, and this is the lowest that a search found in this cell."]}}